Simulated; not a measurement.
{"formula": "AcV3O9", "space_group": "C222_1", "property": "Bader charges", "method": {"name": "r²SCAN, with Bader's analysis of the density", "program": "our DFT code", "known_error": "In our tests on over 100 crystals, our DFT code's and VASP's mean charges of an element differed by 0.01 e in the median, and by about 0.3 e at most, in perchlorates, where our DFT code's match a calculation with all the electrons."}, "notes": ["Sites are numbered by element in the order of the structure's list, and are given only where an element's atoms differ by 0.05 e or more.", "A Bader charge is not an oxidation state: in a salt it's usually smaller, and in an alloy it also counts how the atoms share the space.", "Our own script averages the atoms' charges, and gives any maximum of the density on a bond between two like atoms of a non-metal or metalloid to those atoms.", "The values leave out spin–orbit coupling.", "The remaining notes are on the crystal's structure and ground state.", "In our tests on thirteen oxides of pentavalent V, the gap in r²SCAN was from 13% narrower than the measured one to 30% wider, and more often wider."], "structure": {"cell": {"a": 9.237, "b": 12.195, "c": 7.906}, "sites": [["Ac", "4a", 0.1199, 0, 0], ["V", "4a", 0.7514, 0, 0], ["V", "8c", 0.0123, 0.3226, 0.4635], ["O", "4b", 0, 0.3625, 0.25], ["O", "8c", 0.0023, 0.1888, 0.0181], ["O", "8c", 0.1403, 0.0205, 0.6667], ["O", "8c", 0.1411, 0.3888, 0.9441], ["O", "8c", 0.1667, 0.3698, 0.5395]], "relaxed_in": "r²SCAN", "starting_structure": "a calculated one from the Alexandria database"}, "values": {"mean_charges_e": {"Ac": 2.45, "V": 2.29, "O": -1.03}, "charges_of_unlike_sites_e": {"O1": -1.07, "O2": -1.0, "O3": -1.05, "O4": -1.05, "O5": -1.01}, "mean_basin_volumes_Å3": {"Ac": 22.3, "V": 7.7, "O": 18.6}}, "ground_state": {"method": "r²SCAN", "program": "our DFT code", "energy_above_hull_meV_per_atom": 14, "magnetic_order": "none"}, "notes_on_the_results": {"notes": ["The basins leave out 5% of the cell, where the density is under 0.001 electrons per bohr³."]}, "run_times": {"this_property": ["Our DFT code, r²SCAN single point with Bader charges (26 atoms, 105 k-points): 27 s on 16 vCPUs (Intel Xeon)."]}}